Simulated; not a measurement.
{"formula": "LiEu2RuO6", "space_group": "P2_1/c", "property": "altermagnetism and spin splitting", "method": {"name": "r²SCAN", "program": "dft", "known_error": "Its classing of a given order agreed with a second analysis for all 137 antiferromagnets in our tests, so it is as sure as the calculated order and structure."}, "notes": ["These values belong to the calculated collinear order, which may well not be the real one, and another order would have others.", "The remaining notes are on the crystal's structure and ground state.", "r²SCAN puts Eu's filled 4f levels too high, which narrows the gap of a compound of divalent Eu or closes it, and its volume can be 5% too small. It also binds trivalent Eu too weakly, by about 0.6 eV for each Eu atom beyond its usual error, in our test against measurement.", "Beside the open 4f shell of trivalent Ce, Eu or Yb, the gap in r²SCAN usually opens at the 4f levels, and was 4 to 8 times too narrow in our tests on five oxides.", "r²SCAN can choose the wrong magnetic order, or give one to a crystal that really has none."], "caution": "The crystal's structure or ground state is in some doubt; see the notes after the results.", "values": {"is_altermagnet": false, "largest_spin_moment_within_a_sphere_μB": 5.99, "best_other_order_less_best_altermagnet_meV_per_magnetic_atom": -1.7}, "structure": {"cell": {"a": 5.391, "b": 5.669, "c": 9.288, "beta": 125.05}, "sites": [["Li", "2a", 0, 0, 0], ["Eu", "4e", 0.2422, 0.0642, 0.7493], ["Ru", "2d", 0.5, 0, 0.5], ["O", "4e", 0.154, 0.1764, 0.4552], ["O", "4e", 0.2775, 0.7053, 0.4529], ["O", "4e", 0.346, 0.0295, 0.2535]], "relaxed_in": "r²SCAN", "starting_structure": "a calculated one from the Alexandria database"}, "ground_state": {"method": "r²SCAN", "program": "dft", "energy_above_hull_meV_per_atom": 0, "magnetic_order": "antiferromagnetic"}, "notes_on_the_results": {"notes": ["In the calculated order, Ru spins are opposed in all of the Ru–Ru pairs at 5.39 Å and in none at 5.44 Å. In the calculated order, Eu spins are opposed in all of the Eu–Eu pairs at 3.86 Å and in none at 3.88 Å. The real crystal's pattern can be another.", "It isn't an altermagnet, since a translation takes one spin's atoms to the other's, which makes the two spins' bands the same at every k-point. Of the orders that were searched, the best altermagnet lies 1.7 meV per Eu or Ru atom higher. That compares the best order of each sort on the structure and k-points of the search's rougher runs, and so leaves out what each gains by relaxing.", "The remaining notes are on the crystal's structure and ground state.", "Its Eu has a moment of about 6 μB, which marks it as trivalent, or nearly so. The real trivalent ion has no moment in its ground state, since its orbital moment, which is left out here, cancels its spin. r²SCAN also puts its one empty majority-spin 4f level at or just above the Fermi level, which closes any real gap or makes it far too narrow.", "Against the structure on which the magnetic orders were first compared, the lowest one's relaxation shifts atoms by up to 0.08 Å.", "The ground state leaves out spin–orbit coupling, which is strong on Ru, and can change or remove the moments, and with them the order and any gap."]}}